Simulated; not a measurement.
{"formula": "CaHCl2", "space_group": "C2/m", "property": "refractive index and optical absorption", "method": {"name": "r²SCAN+rVV10 by independent particles, moved to HSE06's gap, without excitons, local fields, phonons or spin–orbit coupling", "program": "dft", "known_error": "In our tests on 54 crystals with direct gaps over 1.2 eV, it missed the refractive index measured below the gap by 3% on average, while Abbe numbers were about a quarter too high, and absorption near the edge was often only half the measured."}, "notes": ["The onsets rest on HSE06's gap, which is too narrow in such halides, and leave out excitons, which lower a real edge and so take back part of that error. In our tests on five, that gap lay from 1.5 eV under the measured edge of absorption to 0.3 above it.", "The remaining notes are on the crystal's structure and ground state.", "The gap of a halide in r²SCAN+rVV10 is typically 25 to 35% too narrow, by our tests."], "caution": "The crystal's structure or ground state is in some doubt; see the notes after the results.", "structure": {"cell": {"a": 13.998, "b": 4.122, "c": 7.158, "beta": 117.95}, "sites": [["Ca", "4i", 0.2339, 0, 0.2367], ["H", "4i", 0.0018, 0, 0.9496], ["Cl", "4i", 0.1461, 0, 0.8019], ["Cl", "4i", 0.3655, 0, 0.6671]], "relaxed_in": "r²SCAN+rVV10", "starting_structure": "a calculated one from the Open Quantum Materials Database"}, "values": {"refractive_index_at_long_wavelengths": 1.63, "electronic_permittivity": 2.66, "refractive_index_at_589_nm": 1.65, "refractive_index_at_589_nm_by_polarisation": {"nearly perpendicular to the bc plane": 1.62, "along b": 1.66, "at 5° from c": 1.67}, "birefringence_at_long_wavelengths": 0.052, "birefringence_at_589_nm": 0.055, "abbe_number": 49, "onset_of_direct_absorption_at_1_per_μm_eV": 7.51, "onset_above_band_gap_eV": 0.37, "onset_of_direct_absorption_at_10_per_μm_eV": 7.77, "direct_absorption_at_589_nm_per_μm": 0, "efficiency_of_an_ideal_solar_cell_0.5_μm_thick_by_direct_absorption_percent": 0.0}, "ground_state": {"method": "r²SCAN+rVV10", "program": "dft", "energy_above_hull_meV_per_atom": 38, "magnetic_order": "none"}, "notes_on_the_results": {"notes": ["Every transition is moved up by 1.04 eV, which makes the least direct gap 7.31 eV, as in HSE06. The band gap in HSE06 is 7.14 eV, and without phonons nothing is absorbed between the two.", "The transition across r²SCAN+rVV10's least direct gap, at Γ, is forbidden or nearly so: its Kane energy 2|p|²/m is under 0.01 eV. The first transition at that point whose mean Kane energy is 1 eV or more lies 0.34 eV higher.", "Some polarisation reaches 1 per μm at 7.42 eV, and at 7.56 eV all of them do, a spread of 0.15 eV. The first polarisation lies at 5° from a and the last along b, 90° apart.", "Up to 14 eV, the mean ε₂, smoothed by 0.1 eV, has peaks of 4.0 at 8.2 eV and 5.5 at 10.0 eV.", "The remaining notes are on the crystal's structure and ground state.", "The crystal's relaxation began in space group P-1 with 8 atoms in the primitive cell, and ended within 0.03 Å of the higher symmetry of space group C2/m.", "The crystal's strongest bonds, judged by their lengths, formed layers before its relaxation, and now form a three-dimensional network."]}, "run_times": {"this_property": ["HSE06 single point with band energies (8 atoms, 36 k-points, bands at 8 k-points): 6 s on 16 vCPUs (AMD EPYC).", "r²SCAN+rVV10 single point with independent-particle optics (8 atoms, 96 k-points, 48-point k-mesh for the optics, 73 bands, k·p interpolation between the k-points): 24 s on 4 vCPUs (AMD EPYC).", "r²SCAN+rVV10 single point with independent-particle optics (8 atoms, 96 k-points, 1 k-point for the optics, 33 empty bands): 13 s on 4 vCPUs (AMD EPYC).", "Together these used 4.1 vCPU-minutes."]}}